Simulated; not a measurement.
{"formula": "Ti2Co6B", "space_group": "Fm-3m", "property": "surface energy and work function", "of": {"face": "(1 1 1)", "termination": "TiCo3, with B at 1.09 Å beneath it as cut"}, "method": {"name": "r²SCAN on a slab", "program": "dft", "known_error": "In our r²SCAN tests on four faces of Fe and Ni, work functions were 0.25 to 1.0 eV too low, and Fe's mean surface energy matched measurement; other magnets' are untested."}, "notes": ["The slab was started in the crystal's magnetic order, and no other was tried at the face.", "The surface stress is rough: in our test on one face of a metal, it went from 0.8 to 1.9 N/m with the mesh and the thickness.", "The moments are sizes, for each element's outermost atoms, however deep those lie. Each is within a sphere whose radius is about 0.4 of its atom's shortest bond, so a change in that bond at the face changes the value by that alone.", "The cut breaks 26.1 Co–Co (2.46 Å) and 26.1 Ti–Co (2.58 Å) bonds per nm², for the two new faces together.", "The slab is bare and stoichiometric. A learned potential (PET-OMat) chose its cut and starting positions, from which r²SCAN relaxed it. A reconstruction may have been missed, and no other thickness was tried.", "The remaining notes are on the crystal's structure and ground state.", "r²SCAN puts the magnetic metals Cr, Fe and Co too low in energy beside many of their compounds, so one that has been made can seem unstable, most of all where that element is among its competing phases.", "r²SCAN can give a metal moments that are too large, or that the real one lacks, and can choose the wrong order."], "structure": {"cell": {"a": 7.291}, "sites": [["Ti", "8c", 0.25, 0.25, 0.25], ["Co", "24e", 0.2618, 0, 0], ["B", "4a", 0, 0, 0]], "relaxed_in": "r²SCAN", "starting_structure": "a calculated one from the Open Quantum Materials Database", "slab": {"atoms": 27, "thickness_A": 12.6, "surface_cell": {"a": 5.16, "b": 5.16, "gamma": 120.0}}}, "values": {"surface_energy_J_per_m2": 2.68, "work_function_eV": 5.22, "tensile_surface_stress_averaged_over_directions_N_per_m": 1.4, "outer_atoms_move_out_from_slab_middle_A": {"Ti": -0.05, "Co": 0.01}, "moment_within_spheres_of_topmost_atoms_μB": {"Co": 1.28, "Ti": 0.78}, "their_moment_within_spheres_in_the_crystal_μB": {"Co": 0.77, "Ti": 0.46}}, "ground_state": {"method": "r²SCAN", "program": "dft", "energy_above_hull_meV_per_atom": 50, "magnetic_order": "ferrimagnetic"}, "run_times": {"this_property": ["The learned potential PET-OMat, first guess at the structure, which DFT may not use (9 atoms): 8 s on 4 vCPUs (Intel Xeon).", "The learned potential PET-OMat, screening and relaxations of candidate slabs, 3 runs (at most 96 atoms): from 33 s (1 face) to 79 s (7 faces) on 16 vCPUs, summing to 2.6 min.", "r²SCAN relaxation in a fixed cell, 4 runs (spin-polarised, cell with vacuum): from 41 s (27 atoms, 49 k-points, 5 steps) to 9.5 min (54 atoms, 28 k-points, 6 steps) on 16 vCPUs (Intel Xeon), summing to 13 min.", "r²SCAN single point, 5 runs (spin-polarised): from 45 s (27 atoms, 121 k-points, cell with vacuum) to 7.9 min (54 atoms, 66 k-points, cell with vacuum) on 16 vCPUs (Intel Xeon), summing to 16 min.", "r²SCAN single point, 3 runs (9 atoms, spin-polarised): from 3.7 min (1,936 k-points) to 7.6 min (2,288 k-points) on 4 vCPUs (Intel Xeon), summing to 16 min.", "Together these used 9.4 vCPU-hours.", "These runs were for 4 cuts of its faces together."]}}